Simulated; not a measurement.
{"formula": "La3Pd7Cu2", "space_group": "R-3m", "property": "Bader charges", "method": {"name": "r²SCAN, with Bader's analysis of the density", "program": "our DFT code", "known_error": "In our tests on over 100 crystals, our DFT code's and VASP's mean charges of an element differed by 0.01 e in the median, and by about 0.3 e at most, in perchlorates, where our DFT code's match a calculation with all the electrons."}, "notes": ["Sites are numbered by element in the order of the structure's list, and are given only where an element's atoms differ by 0.05 e or more.", "A Bader charge is not an oxidation state: in a salt it's usually smaller, and in an alloy it also counts how the atoms share the space.", "Our own script averages the atoms' charges, and gives any maximum of the density on a bond between two like atoms of a non-metal or metalloid to those atoms.", "Electrons between the atoms, as in an electride, count as an atom's unless the density has a maximum there."], "values": {"mean_charges_e": {"La": 1.48, "Pd": -0.62, "Cu": -0.04}, "charges_of_unlike_sites_e": {"La1": 1.58, "La2": 1.43}, "mean_basin_volumes_Å3": {"La": 21.1, "Pd": 19.0, "Cu": 13.6}}, "structure": {"cell": {"a": 5.46, "c": 25.967}, "sites": [["La", "3a", 0, 0, 0], ["La", "6c", 0, 0, 0.1384], ["Pd", "3b", 0, 0, 0.5], ["Pd", "18h", 0.1658, 0.8342, 0.2539], ["Cu", "6c", 0, 0, 0.3334]], "relaxed_in": "r²SCAN", "starting_structure": "a calculated one from the Alexandria database"}, "ground_state": {"method": "r²SCAN", "program": "our DFT code", "energy_above_hull_meV_per_atom": 37, "magnetic_order": "none"}, "run_times": {"this_property": ["Our DFT code, r²SCAN single point with Bader charges (12 atoms, 500 k-points): 53 s on 4 vCPUs (AMD EPYC)."]}}